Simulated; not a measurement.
{"material": "amorphous SiO₂/largely crystalline HfO₂ with an oxide layer of 75% Ta and 25% Dy", "family": "dipole layers between amorphous silica and largely crystalline hafnia", "design": {"dopant": "Dy", "codopant": "Ta", "share": 75}, "added_cations_1e14_per_cm2": {"Dy": 1.81, "Ta": 5.44}, "method": "Learned potentials made this structure. NEP89 quenched the two films, and PET-MAD relaxed them, and then, with every mass set to 25 u, melted the middle of the stack at 5000 K, held it at 3200 K for 4.5 ps, cooled it to 1400 K in 9 ps and then to 100 K, and relaxed it. r²SCAN in our DFT code at 500 eV (PAW, Γ point, dipole correction) then relaxed it for up to 12 steps, towards 0.12 eV/Å. Atoms tagged 0 stayed where the potentials put them, and those tagged 2 moved as one body. The undoped stacks' and crystalline oxides' values were calculated beforehand in our DFT code, with the same PAW files. A threshold shift is the vacuum step of a blank, which is the same stack with a layer of HfO₂, less this stack's. The learned potential is poor for open 4f shells, so it melted Y in place of Dy, and only the DFT relaxation tells the two apart. There Dy is trivalent, with its 4f electrons held in the core, so their levels are left out of the gap.", "check_against_measurements": "This method missed its check: for six elements, differences between mean shifts were 0.32 V off, where 0.25 was allowed and predicting no change gives 0.44. That supports a large change's direction, and not its size. The other quantities are unchecked. Measured with Dy alone, in other stacks: about −0.25 V from a 1 nm cap, of which an unknown share reached the interface (Van Elshocht et al., Journal of Vacuum Science and Technology B 27, 209, 2009).", "limits": "There is no silicon channel, gate metal or fixed charge, and the layer was put at the interface by hand. The potentials have no explicit long-range electrostatics. PET-MAD's energies favour large dipoles more than r²SCAN's do, so it probably exaggerates differences between layers. The slab's free faces can set its gap. The melt's height is fixed by an assumed volume for each oxide, which the added thickness mostly repeats.", "note": "This is one small glass. Its step scatters from glass to glass by 0.6 to 1.2 V, depending on the layer, so only the mean of many is a prediction. A state's shares are as our DFT code divides it among the atoms, and another division would give other shares.", "caution": "Some of these results are doubtful; see the notes after them.", "zero_of_the_shifts": "The blank only adds HfO₂ to HfO₂, which should shift nothing, yet its vacuum step lies 0.26 ± 0.05 V from that of the stack with no layer, for an unknown cause. So the zero of these shifts is unsure by about that much, and those from the blank were mostly more negative than the measured ones. This layer's mean shift is negative from the blank and positive from the stack with no layer, so the calculation doesn't show which way it moves a threshold.", "threshold_shift_of_all_cells_V": {"mean": -0.129, "standard_error": 0.079, "cells": 127, "mean_from_the_stack_with_no_layer": 0.136}, "r2SCAN": {"vacuum_step_hafnia_less_silica_eV": -0.926, "slab_gap_eV": 3.723, "highest_filled_state_shares": {"O": 0.94, "Si": 0.0, "Hf": 0.06, "Ta": 0.0, "Dy": 0.0}, "lowest_empty_state_shares": {"O": 0.35, "Si": 0.0, "Hf": 0.08, "Ta": 0.56, "Dy": 0.01}, "threshold_shift_V": -0.97, "largest_force_left_eV_per_angstrom": 0.094, "dopants": {"Dy": {"effective_coordination_number": 5.01, "oxygen_bond_angstrom": 2.234, "share_of_its_oxygens_on_Si": 0.44, "share_of_its_oxygens_on_Hf": 0.11}, "Ta": {"effective_coordination_number": 4.92, "oxygen_bond_angstrom": 1.941, "share_of_its_oxygens_on_Si": 0.16, "share_of_its_oxygens_on_Hf": 0.52}}, "Si_O_Si_bridges": 44, "oxygens_on_one_Si": 8, "O_O_bonds": 0}, "structure_from_the_learned_potentials": {"cell_angstrom": [10.5, 10.5, 30.0], "elements": "O O O O Si Si O Si Si Si Si O O Si O O O O Si O O O Si O O O Si Si O Si Si Si Si O O O O Si O O O Si O Si O O O O Si O O O O O O Si Si O Si O O O O O Si O O O O Si O O Hf O O O O O O O O O O O O O O Hf O Hf O Hf O O Hf O O O O O Hf Hf O Hf O O O O O Hf O Hf Hf Hf O Hf O Hf O Hf O O O O O O Hf Hf Hf O Hf O O O Hf Hf Hf O O O O Hf Hf O Ta O Ta O O O Ta O O Ta O O O O Dy O O Ta Dy O O O O O Ta O", "tags": "11100110101111110100100100100100010101110111101110000011010011101010010111211112112221122211221212112121222222211222121212121112221211212112111211111111111111111111111111", "positions_angstrom": [[2.004, 3.295, 10.959], [9.048, 6.86, 11.032], [3.404, 4.1, 13.064], [1.158, 9.436, 7.51], [10.282, 9.322, 8.317], [7.548, 7.146, 11.642], [1.664, 10.37, 14.679], [3.871, 9.848, 6.825], [2.465, 2.885, 12.494], [7.702, 5.45, 6.776], [4.341, 0.03, 9.569], [4.026, 6.907, 10.989], [1.071, 5.694, 11.311], [9.306, 7.96, 13.672], [2.443, 7.78, 14.098], [9.247, 4.734, 12.44], [6.388, 6.367, 6.577], [0.18, 0.705, 11.956], [8.786, 3.986, 9.169], [4.925, 8.612, 6.655], [10.317, 4.315, 9.586], [4.45, 1.598, 9.146], [5.206, 7.167, 7.338], [8.256, 0.207, 10.866], [5.641, 7.363, 8.903], [8.546, 9.056, 5.737], [4.245, 0.235, 12.432], [4.771, 2.083, 7.633], [7.656, 3.997, 6.042], [1.317, 4.512, 10.14], [1.164, 9.407, 5.899], [3.706, 4.853, 8.233], [9.131, 0.048, 6.14], [4.828, 4.92, 9.412], [3.899, 6.18, 7.297], [7.972, 3.551, 10.492], [9.299, 10.493, 7.769], [8.121, 3.598, 12.11], [5.863, 0.375, 12.154], [6.537, 6.052, 11.074], [9.624, 7.906, 7.856], [9.711, 10.1, 11.289], [4.744, 6.557, 16.733], [6.757, 10.127, 11.005], [5.925, 10.143, 9.625], [0.422, 7.996, 5.491], [3.66, 10.191, 10.998], [6.91, 8.568, 11.366], [5.23, 6.346, 10.12], [3.931, 3.467, 7.401], [6.352, 2.299, 7.501], [4.395, 0.877, 6.59], [0.125, 0.099, 5.433], [2.744, 9.601, 5.64], [3.471, 1.64, 12.611], [10.268, 1.693, 13.204], [9.46, 7.758, 6.221], [9.437, 9.127, 12.577], [7.792, 2.586, 6.847], [8.871, 6.288, 6.0], [9.147, 8.243, 15.222], [8.862, 2.308, 12.681], [5.804, 2.418, 17.423], [8.246, 1.367, 5.858], [2.769, 9.22, 14.669], [8.867, 2.793, 8.058], [1.072, 2.684, 13.321], [2.251, 5.004, 8.932], [7.91, 5.144, 8.382], [10.087, 6.001, 11.964], [3.472, 9.816, 8.413], [10.385, 9.45, 9.95], [1.931, 6.119, 19.233], [4.767, 10.247, 18.475], [1.506, 9.564, 24.564], [3.337, 7.689, 18.88], [6.326, 4.733, 15.631], [7.825, 7.19, 13.299], [2.231, 0.821, 18.472], [6.748, 6.066, 24.567], [3.168, 9.864, 20.89], [8.683, 3.085, 16.421], [1.82, 7.814, 22.747], [9.564, 9.569, 24.514], [9.56, 6.073, 24.522], [3.72, 1.048, 16.137], [3.583, 4.725, 18.6], [5.601, 0.816, 24.135], [4.351, 4.323, 22.554], [8.193, 6.07, 23.045], [8.727, 7.914, 18.888], [4.652, 7.732, 20.496], [4.35, 0.816, 22.549], [7.076, 4.318, 22.751], [7.304, 6.362, 19.143], [7.075, 0.818, 22.751], [8.817, 4.338, 18.781], [4.306, 6.076, 24.512], [8.456, 6.063, 20.824], [9.81, 1.116, 14.632], [5.605, 4.318, 24.139], [5.205, 0.502, 20.417], [7.075, 7.818, 22.753], [4.502, 4.284, 20.447], [1.824, 0.816, 22.747], [9.603, 0.818, 22.561], [9.562, 2.568, 24.516], [6.749, 9.568, 24.567], [1.821, 4.32, 22.741], [2.938, 9.566, 23.031], [4.308, 9.569, 24.504], [9.149, 0.774, 20.366], [1.854, 0.904, 20.324], [0.358, 0.816, 24.142], [9.602, 4.32, 22.562], [5.6, 7.817, 24.139], [0.849, 4.37, 18.812], [0.359, 4.317, 24.142], [7.828, 6.622, 17.044], [0.356, 7.815, 24.145], [5.712, 5.992, 20.591], [1.505, 6.063, 24.565], [0.292, 2.259, 20.532], [1.505, 2.57, 24.558], [7.105, 0.804, 19.674], [10.338, 5.645, 16.532], [7.264, 2.739, 18.957], [2.941, 6.068, 23.034], [8.191, 9.568, 23.043], [4.308, 2.568, 24.503], [9.995, 4.227, 20.501], [6.749, 2.567, 24.563], [5.664, 2.698, 20.285], [5.669, 9.07, 16.07], [8.193, 2.567, 23.041], [9.971, 8.039, 20.438], [2.94, 2.569, 23.029], [3.111, 2.542, 20.895], [8.358, 2.768, 20.857], [9.603, 7.815, 22.561], [0.512, 6.122, 20.685], [9.643, 7.532, 17.097], [1.756, 0.684, 16.575], [4.35, 7.816, 22.551], [4.527, 8.646, 17.537], [6.261, 4.629, 18.519], [9.175, 1.106, 16.456], [9.075, 1.612, 18.422], [5.775, 9.302, 21.001], [5.073, 5.975, 13.8], [5.281, 4.085, 14.15], [5.9, 7.796, 18.775], [3.156, 6.034, 20.906], [5.556, 1.067, 16.148], [3.94, 3.94, 15.68], [10.371, 10.198, 16.944], [5.715, 2.129, 14.658], [2.99, 9.049, 16.34], [6.514, 7.05, 15.334], [0.321, 9.966, 20.24], [10.448, 6.863, 13.286], [4.865, 4.722, 17.095], [3.12, 6.339, 12.779], [6.703, 3.852, 12.842], [4.044, 9.775, 13.716], [0.65, 7.492, 18.5], [0.679, 2.438, 16.633], [7.473, 0.425, 16.308], [10.144, 3.958, 17.273], [8.523, 9.452, 21.014]]}, "structure_after_r2SCAN": {"cell_angstrom": [10.5, 10.5, 30.0], "elements": "O O O O Si Si O Si Si Si Si O O Si O O O O Si O O O Si O O O Si Si O Si Si Si Si O O O O Si O O O Si O Si O O O O Si O O O O O O Si Si O Si O O O O O Si O O O O Si O O Hf O O O O O O O O O O O O O O Hf O Hf O Hf O O Hf O O O O O Hf Hf O Hf O O O O O Hf O Hf Hf Hf O Hf O Hf O Hf O O O O O O Hf Hf Hf O Hf O O O Hf Hf Hf O O O O Hf Hf O Ta O Ta O O O Ta O O Ta O O O O Dy O O Ta Dy O O O O O Ta O", "tags": "11100110101111110100100100100100010101110111101110000011010011101010010111211112112221122211221212112121222222211222121212121112221211212112111211111111111111111111111111", "positions_angstrom": [[2.074, 3.297, 10.913], [9.111, 6.893, 10.943], [3.494, 4.162, 13.014], [1.158, 9.436, 7.51], [10.282, 9.322, 8.317], [7.618, 7.209, 11.56], [1.819, 10.516, 14.617], [3.871, 9.848, 6.825], [2.569, 2.939, 12.446], [7.702, 5.45, 6.776], [4.375, 0.026, 9.545], [4.048, 6.923, 10.994], [1.115, 5.693, 11.284], [9.387, 8.069, 13.58], [2.493, 7.9, 14.091], [9.298, 4.815, 12.423], [6.388, 6.367, 6.577], [0.252, 0.808, 11.866], [8.786, 3.986, 9.169], [4.925, 8.612, 6.655], [10.327, 4.29, 9.588], [4.45, 1.598, 9.146], [5.206, 7.167, 7.338], [8.32, 0.299, 10.758], [5.641, 7.363, 8.903], [8.546, 9.056, 5.737], [4.348, 0.288, 12.38], [4.771, 2.083, 7.633], [7.656, 3.997, 6.042], [1.329, 4.5, 10.133], [1.164, 9.407, 5.899], [3.706, 4.853, 8.233], [9.131, 0.048, 6.14], [4.831, 4.93, 9.413], [3.899, 6.18, 7.297], [7.98, 3.578, 10.492], [9.299, 10.493, 7.769], [8.183, 3.669, 12.097], [5.955, 0.444, 12.06], [6.583, 6.113, 11.04], [9.624, 7.906, 7.856], [9.765, 10.205, 11.223], [4.94, 6.738, 16.661], [6.831, 10.193, 10.902], [5.968, 10.168, 9.539], [0.422, 7.996, 5.491], [3.736, 10.187, 10.986], [7.013, 8.636, 11.258], [5.244, 6.354, 10.124], [3.931, 3.467, 7.401], [6.352, 2.299, 7.501], [4.395, 0.877, 6.59], [0.125, 0.099, 5.433], [2.744, 9.601, 5.64], [3.562, 1.686, 12.55], [10.366, 1.783, 13.132], [9.46, 7.758, 6.221], [9.487, 9.246, 12.506], [7.792, 2.586, 6.847], [8.871, 6.288, 6.0], [9.242, 8.394, 15.117], [8.943, 2.383, 12.642], [5.93, 2.682, 17.351], [8.246, 1.367, 5.858], [2.896, 9.337, 14.622], [8.867, 2.793, 8.058], [1.168, 2.77, 13.268], [2.251, 5.004, 8.932], [7.91, 5.144, 8.382], [10.14, 6.062, 11.906], [3.472, 9.816, 8.413], [10.437, 9.477, 9.931], [2.147, 6.37, 19.128], [5.031, 10.511, 18.3], [1.76, 9.838, 24.451], [3.553, 7.943, 18.789], [6.471, 4.891, 15.543], [7.916, 7.283, 13.211], [2.446, 1.069, 18.364], [7.002, 6.34, 24.454], [3.417, 10.153, 20.766], [8.853, 3.288, 16.343], [2.074, 8.088, 22.634], [9.817, 9.843, 24.401], [9.814, 6.347, 24.408], [3.87, 1.219, 16.032], [3.775, 4.96, 18.521], [5.855, 1.09, 24.022], [4.604, 4.597, 22.441], [8.446, 6.344, 22.932], [8.932, 8.149, 18.777], [4.883, 7.977, 20.393], [4.604, 1.09, 22.436], [7.33, 4.592, 22.638], [7.52, 6.595, 19.048], [7.329, 1.092, 22.638], [9.023, 4.583, 18.67], [4.56, 6.35, 24.399], [8.702, 6.327, 20.71], [9.931, 1.218, 14.568], [5.858, 4.592, 24.026], [5.423, 0.754, 20.3], [7.328, 8.092, 22.64], [4.738, 4.526, 20.349], [2.078, 1.09, 22.634], [9.857, 1.092, 22.448], [9.816, 2.842, 24.403], [7.003, 9.842, 24.454], [2.075, 4.594, 22.628], [3.192, 9.84, 22.918], [4.561, 9.843, 24.391], [9.375, 1.04, 20.272], [2.076, 1.171, 20.216], [0.612, 1.09, 24.029], [9.856, 4.594, 22.449], [5.854, 8.091, 24.026], [1.047, 4.624, 18.688], [0.612, 4.591, 24.03], [8.015, 6.809, 16.962], [0.61, 8.089, 24.032], [5.952, 6.253, 20.498], [1.759, 6.337, 24.452], [0.525, 2.533, 20.428], [1.759, 2.844, 24.445], [7.338, 1.061, 19.549], [10.518, 5.848, 16.397], [7.478, 2.978, 18.848], [3.195, 6.342, 22.921], [8.444, 9.842, 22.93], [4.562, 2.842, 24.39], [10.222, 4.486, 20.39], [7.003, 2.841, 24.45], [5.903, 2.944, 20.199], [5.868, 9.222, 15.949], [8.447, 2.841, 22.928], [10.188, 8.3, 20.32], [3.194, 2.843, 22.916], [3.352, 2.818, 20.779], [8.588, 3.034, 20.744], [9.857, 8.089, 22.448], [0.754, 6.387, 20.578], [9.824, 7.752, 16.992], [1.919, 0.876, 16.492], [4.604, 8.09, 22.438], [4.751, 8.861, 17.436], [6.451, 4.856, 18.459], [9.339, 1.311, 16.397], [9.322, 1.882, 18.338], [6.01, 9.56, 20.855], [5.13, 6.106, 13.743], [5.369, 4.228, 14.105], [6.115, 8.035, 18.665], [3.394, 6.292, 20.796], [5.699, 1.266, 16.135], [4.064, 4.133, 15.648], [10.535, 10.387, 16.878], [5.839, 2.287, 14.615], [3.182, 9.2, 16.27], [6.676, 7.19, 15.254], [0.554, 10.23, 20.121], [10.527, 6.973, 13.187], [5.054, 4.901, 17.038], [3.145, 6.412, 12.796], [6.772, 3.96, 12.8], [4.18, 9.837, 13.665], [0.858, 7.72, 18.361], [0.848, 2.625, 16.52], [7.623, 0.659, 16.311], [10.336, 4.178, 17.164], [8.76, 9.712, 20.895]]}, "notes_on_the_results": {"known_limit": "Where our DFT code holds a lanthanide's 4f shell in the core, it uses pslibrary's PAW files with an added f projector. That projector was set by agreement with VASP, so a repeat in VASP isn't wholly independent. "}, "run_times": ["melt and quench of 2 cells with the learned potential PET-MAD, 64 runs (170 atoms): 2,599 to 6,915 s each on 4 vCPUs (AMD EPYC, Intel Xeon).", "r²SCAN relaxation in our DFT code, 128 runs (170 atoms): 125 to 1,267 s each on 16 vCPUs (AMD EPYC, Intel Xeon).", "HSE06 single point in our DFT code, 4 runs (170 atoms): 543 to 1,200 s each on 16 vCPUs (AMD EPYC, Intel Xeon)."]}